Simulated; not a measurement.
{"formula": "Tl5IF8", "space_group": "I-4", "property": "electric field gradients and quadrupole couplings", "method": {"name": "r²SCAN", "program": "dft", "known_error": "In our tests on 74 crystals, 83 quadrupole couplings of various elements lay typically 10% from the measured ones, and within 25% four times in five, though small ones can be far off."}, "notes": ["The gradients are for atoms at rest. Vzz is the tensor's principal value of largest size. A coupling is the size of eQVzz/h, for the isotope's tabulated quadrupole moment Q (Stone, IAEA, INDC(NDS)-0833, 2021). A site's number counts its element's sites in the structure's order.", "Spin–orbit coupling is left out, which can move the gradients at and beside Tl and I. In our tests it moved some heavy elements' by next to nothing, and Bi's in Bi₂Se₃ by over half.", "We haven't compared a gradient at Tl1 and Tl2 with measurement, so the known error doesn't cover it.", "The remaining notes are on the crystal's structure and ground state.", "The gap of a halide in r²SCAN is typically 25 to 35% too narrow, by our tests."], "values": {"sites": {"Tl1": {"Vzz_1e21_V_per_m2": 3.76, "asymmetry": 0.0}, "Tl2": {"Vzz_1e21_V_per_m2": -17.6, "asymmetry": 0.1}, "I": {"Vzz_1e21_V_per_m2": -215, "asymmetry": 0.0, "Vzz_axis": "along c", "isotope": "127I", "quadrupole_coupling_size_MHz": 3575, "highest_NQR_line_MHz": 1073}, "F1": {"Vzz_1e21_V_per_m2": -0.9, "asymmetry": 0.13}, "F2": {"Vzz_1e21_V_per_m2": 15.2, "asymmetry": 0.28}}}, "structure": {"cell": {"a": 7.834, "c": 9.746}, "sites": [["Tl", "2a", 0, 0, 0], ["Tl", "8g", 0.0584, 0.2545, 0.618], ["I", "2c", 0, 0.5, 0.25], ["F", "8g", 0.0448, 0.308, 0.8679], ["F", "8g", 0.072, 0.2501, 0.2475]], "relaxed_in": "r²SCAN", "starting_structure": "a calculated one from the Alexandria database"}, "ground_state": {"method": "r²SCAN", "program": "dft", "energy_above_hull_meV_per_atom": 79, "magnetic_order": "none"}, "notes_on_the_results": {"notes": ["By Löwdin's projections, I's p orbital along the axis of Vzz holds 1.94 electrons, and the two across it 0.68 each on average. These counts move charge from anions to cations, so they compare only between sites with like neighbours, and to about 0.03 electron. In our tests such counts followed large changes of a gradient, but not always those of about 10%."]}, "run_times": {"this_property": ["r²SCAN single point with electric field gradients (14 atoms, 5×5×5 k-mesh): 24 s on 4 vCPUs (Intel Xeon).", "r²SCAN single point (14 atoms, 5×5×5 k-mesh): 39 s on 4 vCPUs (Intel Xeon).", "Together these used 4.2 vCPU-minutes."]}}